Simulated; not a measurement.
{"material": "amorphous Si₄₇Zn₃₆Al₁₇ oxide", "family": "silicate glasses and oxynitrides", "design": {"base": "Si", "second": "Zn", "second_percent": 36, "third": "Al", "third_percent": 17, "fourth": null, "fourth_percent": 0, "nitrogen": 0}, "nominal_atomic_percent": {"Al": 6.65, "O": 60.86, "Si": 18.4, "Zn": 14.09}, "method": "One cell of this glass, which learned potentials quenched from the melt and DFT then relaxed. One cell's values scatter about the glass's. Springs kept the hot anions from pairing. So fast a quench leaves more disorder than a real glass has, and the composition may really crystallise or unmix. VASP then calculated the cells in r²SCAN+rVV10 at one k-point, without spin. A cell counts as relaxed if no force is over 0.15 eV/Å. A learned potential proposes how the ions follow a strain or a field, and directions in which it slides are pinned. That can leave one cell's modulus a fifth too high. The moduli are Voigt's averages, an upper bound. Neighbours are counted within 1.32 times the cation's usual distance to its three nearest anions, and their means are over the cations. The mean bond length averages each kind of bond's median. The formation energy is from the elements' crystals and molecules, whose runs had their own cutoff and k-meshes, with no correction. The electrons' responses are plain r²SCAN's. The spectrum is of independent electrons on a finer mesh, with the empty bands raised by HSE06's shift. Tauc's line is fitted where α is 30,000 to 200,000 per cm, and no gap is given where it ends well below the cells' lowest transitions. The index is at 633 nm, from ε∞ in a finite field, with that spectrum's dispersion.", "check_against_measurements": {"summary": "Against measurements on dense films and bulk glasses of oxides and oxynitrides, this method's mean error, and its root-mean-square error in a change, were: density 1% low and 5% (45 cases); Young's modulus 18% low and 21% (29 cases); index 1% high and 3% (34 cases); dielectric constant κ 3% low and 37% (76 cases); Tauc gap 13% low and 23% (31 cases, and 1 with no value). Over amorphous materials of all sorts, they were 1% high and 2% for 50 bond lengths, and 1% high and 13% for 53 coordination numbers. No formation energy or thermal conductivity was compared.", "properties": {"density": {"bar": "met", "least_change_taken_as_resolved": "12%"}, "Young's modulus": {"bar": "missed, with an error in a change of 21% (23% among films), against a bar of 11% and 64% for predicting no change", "least_change_taken_as_resolved": "26%"}, "refractive index": {"bar": "missed, with an error in a change of 4.1% among films, against a bar of 3.5% and 19% for predicting no change", "least_change_taken_as_resolved": "7%"}, "dielectric constant κ": {"bar": "missed, with an error in a change of 37% (45% among films), against a bar of 15% and 90% for predicting no change", "least_change_taken_as_resolved": "45%"}, "Tauc gap": {"bar": "missed, with an error in a change of 23%, against a bar of 9% and 39% for predicting no change", "least_change_taken_as_resolved": "26%"}, "mean bond length": {"bar": "missed, with an error in a change of 2.7% among films, against a bar of 2% and 22% for predicting no change", "least_change_taken_as_resolved": "4%"}, "mean coordination number": {"bar": "missed, with an error in a change of 13% (15% among films), against a bar of 10% and 69% for predicting no change", "least_change_taken_as_resolved": "17%"}}}, "atoms_in_the_cell": {"Al": 8, "O": 62, "Si": 18, "Zn": 14}, "density_g_per_cm3": 2.977, "youngs_modulus_gpa": 62.74, "mean_coordination": 4.075, "mean_bond_length_angstrom": 1.78, "formation_energy_ev_per_atom": -2.608, "static_dielectric_constant": 6.139, "refractive_index": 1.567, "tauc_gap_ev": 4.417, "bulk_modulus_gpa": 42.317, "shear_modulus_gpa": 25.038, "electronic_dielectric_constant": 2.418, "hse06_gap_between_levels_at_gamma_ev": 4.974, "failures": [], "structure_from_the_learned_potential": {"cubic_cell_side_angstrom": 11.385, "positions_angstrom": {"Al": [[0.721, 3.969, 4.327], [0.658, 4.216, 9.786], [6.468, 4.315, 2.144], [9.025, 9.073, 4.645], [6.004, 5.335, 9.688], [3.402, 2.295, 5.017], [2.499, 5.719, 5.262], [0.355, 10.243, 8.756]], "O": [[10.83, 6.807, 1.928], [9.159, 5.697, 4.272], [7.178, 3.453, 0.769], [7.619, 0.216, 10.543], [0.427, 10.579, 10.501], [7.412, 5.743, 2.281], [3.507, 8.628, 10.092], [4.969, 8.906, 0.664], [6.451, 0.804, 4.318], [0.385, 5.327, 11.187], [8.149, 7.953, 8.619], [2.748, 1.273, 6.197], [10.757, 8.721, 4.409], [9.856, 0.91, 9.231], [7.685, 2.784, 5.748], [10.55, 6.605, 6.709], [7.679, 5.236, 10.343], [3.855, 8.693, 7.511], [10.36, 9.384, 8.055], [8.054, 10.631, 8.144], [4.785, 4.467, 10.553], [1.385, 8.786, 8.446], [10.903, 4.464, 8.545], [9.005, 2.84, 10.593], [3.962, 5.972, 4.245], [8.341, 7.955, 3.428], [1.222, 5.286, 6.872], [9.624, 7.158, 11.124], [5.766, 7.063, 10.218], [0.783, 11.03, 1.909], [1.038, 5.686, 4.147], [0.819, 0.273, 4.692], [3.68, 6.535, 0.355], [4.641, 8.375, 5.052], [5.071, 2.775, 5.479], [2.234, 4.135, 9.078], [0.263, 2.706, 10.616], [4.797, 4.582, 1.811], [10.028, 9.834, 1.031], [9.565, 4.733, 0.843], [5.523, 7.551, 2.71], [10.918, 3.9, 5.66], [2.593, 10.071, 5.635], [3.273, 1.797, 3.328], [2.703, 6.603, 8.746], [6.568, 6.429, 4.741], [0.924, 11.235, 7.434], [7.47, 8.643, 0.912], [2.614, 4.059, 0.883], [2.209, 7.511, 5.817], [10.348, 0.909, 0.457], [6.189, 10.039, 2.826], [8.52, 8.708, 6.269], [2.455, 3.797, 4.782], [0.512, 3.014, 2.855], [6.664, 3.252, 3.437], [7.682, 0.499, 1.897], [7.394, 1.834, 8.505], [9.01, 4.795, 7.038], [3.599, 5.161, 6.786], [8.545, 10.607, 4.028], [6.337, 4.806, 8.064]], "Si": [[8.781, 9.23, 7.8], [8.389, 4.163, 11.301], [10.502, 6.066, 0.526], [11.2, 10.873, 0.581], [10.85, 4.977, 7.005], [2.869, 8.202, 8.693], [7.237, 11.199, 3.304], [5.113, 7.068, 4.204], [8.201, 0.592, 9.034], [2.468, 5.223, 7.945], [3.921, 4.922, 0.439], [3.343, 8.69, 5.966], [7.842, 6.414, 3.671], [6.079, 8.782, 1.829], [10.292, 1.829, 10.512], [1.735, 0.04, 6.065], [4.487, 7.755, 11.026], [6.504, 2.361, 4.742]], "Zn": [[8.271, 10.478, 0.581], [0.479, 7.924, 6.88], [5.229, 4.256, 6.702], [7.286, 1.61, 0.415], [1.436, 1.224, 3.014], [3.31, 3.606, 2.704], [8.602, 6.643, 7.25], [0.228, 10.178, 3.605], [9.363, 8.122, 1.618], [8.984, 4.023, 5.164], [0.717, 3.697, 1.089], [7.819, 7.437, 10.483], [10.927, 6.794, 3.911], [7.832, 3.452, 7.75]]}}, "structure_relaxed_by_dft": {"cubic_cell_side_angstrom": 11.361, "positions_angstrom": {"Al": [[0.718, 3.944, 4.315], [0.671, 4.205, 9.758], [6.46, 4.306, 2.144], [9.018, 9.052, 4.645], [5.988, 5.349, 9.664], [3.4, 2.282, 5.015], [2.484, 5.7, 5.251], [0.342, 10.203, 8.731]], "O": [[10.822, 6.803, 1.928], [9.15, 5.65, 4.245], [7.174, 3.446, 0.776], [7.603, 0.214, 10.527], [0.42, 10.548, 10.47], [7.405, 5.739, 2.253], [3.464, 8.616, 10.077], [4.948, 8.913, 0.669], [6.439, 0.799, 4.321], [0.404, 5.323, 11.149], [8.108, 7.94, 8.606], [2.738, 1.269, 6.197], [10.762, 8.699, 4.471], [9.821, 0.91, 9.202], [7.676, 2.757, 5.762], [10.526, 6.599, 6.662], [7.656, 5.24, 10.33], [3.844, 8.627, 7.497], [10.313, 9.368, 8.029], [8.009, 10.622, 8.115], [4.772, 4.476, 10.528], [1.36, 8.751, 8.404], [10.889, 4.477, 8.525], [9.0, 2.857, 10.559], [3.95, 5.933, 4.226], [8.348, 7.928, 3.431], [1.226, 5.271, 6.837], [9.621, 7.156, 11.082], [5.736, 7.068, 10.202], [0.785, 11.006, 1.909], [1.038, 5.656, 4.125], [0.821, 0.259, 4.676], [3.661, 6.536, 0.375], [4.642, 8.338, 5.039], [5.06, 2.772, 5.478], [2.237, 4.086, 9.033], [0.274, 2.697, 10.591], [4.793, 4.578, 1.813], [10.008, 9.81, 1.043], [9.562, 4.738, 0.844], [5.507, 7.521, 2.694], [10.899, 3.877, 5.649], [2.608, 10.051, 5.63], [3.295, 1.802, 3.32], [2.682, 6.566, 8.756], [6.559, 6.391, 4.719], [0.903, 11.193, 7.409], [7.452, 8.617, 0.916], [2.601, 4.062, 0.898], [2.195, 7.494, 5.775], [10.322, 0.906, 0.453], [6.183, 10.005, 2.843], [8.475, 8.684, 6.253], [2.451, 3.78, 4.779], [0.522, 2.99, 2.844], [6.663, 3.263, 3.453], [7.655, 0.501, 1.894], [7.356, 1.854, 8.508], [8.995, 4.787, 7.019], [3.599, 5.171, 6.764], [8.549, 10.582, 4.011], [6.337, 4.836, 8.037]], "Si": [[8.731, 9.217, 7.782], [8.378, 4.166, 11.282], [10.503, 6.07, 0.517], [11.178, 10.847, 0.58], [10.83, 4.973, 6.98], [2.838, 8.166, 8.679], [7.228, 11.175, 3.303], [5.104, 7.029, 4.186], [8.165, 0.6, 9.014], [2.463, 5.2, 7.921], [3.908, 4.922, 0.446], [3.34, 8.658, 5.949], [7.839, 6.385, 3.655], [6.059, 8.762, 1.828], [10.27, 1.829, 10.482], [1.729, 0.034, 6.052], [4.458, 7.757, 11.01], [6.493, 2.355, 4.748]], "Zn": [[8.256, 10.458, 0.584], [0.444, 7.971, 6.775], [5.235, 4.273, 6.674], [7.233, 1.605, 0.413], [1.468, 1.202, 3.0], [3.298, 3.644, 2.739], [8.586, 6.631, 7.249], [0.22, 10.144, 3.584], [9.339, 8.097, 1.616], [8.97, 3.983, 5.15], [0.707, 3.68, 1.083], [7.798, 7.432, 10.469], [10.905, 6.766, 3.913], [7.824, 3.464, 7.758]]}}, "run_times": ["melt and quench on the learned potential PET-MAD-S 1.6 (with VASP's single points, to correct its pressure), 6 runs (97 to 102 atoms): 5,418 to 8,929 s each on 4 vCPUs (AMD EPYC).", "r²SCAN+rVV10 relaxation in VASP, 6 runs (97 to 102 atoms): 544 to 1,379 s each on 16 vCPUs (AMD EPYC, Intel Xeon).", "r²SCAN response to a field in VASP, 4 runs (97 to 102 atoms): 633 to 2,014 s each on 16 vCPUs (AMD EPYC, Intel Xeon).", "r²SCAN response to a field in VASP (again, by damped steps, as the Born charges had missed their sum rule), 2 runs (97 to 100 atoms): 1,464 to 4,736 s each on 16 vCPUs (AMD EPYC, Intel Xeon).", "r²SCAN+rVV10 force constants in VASP, 4 runs (97 to 102 atoms): 878 to 1,691 s each on 16 vCPUs (AMD EPYC, Intel Xeon).", "r²SCAN+rVV10 elastic constants in VASP, 6 runs (97 to 102 atoms): 1,667 to 2,229 s each on 16 vCPUs (AMD EPYC, Intel Xeon).", "HSE06 levels in VASP, 4 runs (97 to 102 atoms): 166 to 199 s each on 16 vCPUs (AMD EPYC, Intel Xeon).", "r²SCAN optical spectrum in VASP, 4 runs (97 to 102 atoms): 591 to 768 s each on 16 vCPUs (AMD EPYC, Intel Xeon)."]}